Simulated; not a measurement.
{"formula": "Pb2ZrTiO6", "space_group": "Cc", "property": "spin–orbit splittings at the band edges", "method": {"name": "r²SCAN with spin–orbit coupling", "program": "dft", "known_error": "In our tests on 11 semiconductors with no atom heavier than tellurium, r²SCAN's split-off energies were typically 5% under the measured ones (in Carrier and Wei, arXiv:cond-mat/0403409), while its gaps are usually too narrow, and its spin splittings have had only one test against measurement (Sakano et al., arXiv:1205.3005)."}, "notes": ["The bands, and so the gap, were made self-consistent with spin–orbit coupling, with no atom moved.", "Coordinates of k are in the reciprocal axes of the conventional cell.", "The remaining notes are on the crystal's structure and ground state.", "In a wide-gap oxide of Ti, V, Nb, Ta, Mo or W, the gap in r²SCAN is typically 0 to 15% below the measured edge of absorption, by our tests.", "With spin–orbit coupling a gap in r²SCAN is usually too narrow, so it needn't be nearer the real one than the gap without."], "caution": "The crystal's structure or ground state is in some doubt; see the notes after the results.", "structure": {"cell": {"a": 11.705, "b": 11.533, "c": 8.105, "beta": 90.77}, "sites": [["Pb", "4a", -0.0133, 0.0025, -0.0033], ["Pb", "4a", 0, 0.4952, 1], ["Pb", "4a", 0.2409, 0.2572, 0.0017], ["Pb", "4a", 0.2436, 0.2557, 0.4918], ["Zr", "4a", 0.0159, 0.2474, 0.7294], ["Zr", "4a", 0.2653, 0.0022, 0.2283], ["Ti", "4a", 0.0086, 0.246, 0.2319], ["Ti", "4a", 0.2611, 0.4982, 0.2378], ["O", "4a", 0.0338, 0.2599, 0.9815], ["O", "4a", 0.0393, 0.2432, 0.4643], ["O", "4a", 0.1518, 0.1338, 0.2075], ["O", "4a", 0.1592, 0.3785, 0.7105], ["O", "4a", 0.1631, 0.3767, 0.2227], ["O", "4a", 0.1607, 0.1377, 0.7253], ["O", "4a", 0.2842, 0.4972, 0.9678], ["O", "4a", 0.2923, 0.0151, 0.4749], ["O", "4a", 0.4057, 0.3729, 0.7128], ["O", "4a", 0.4068, 0.1192, 0.2029], ["O", "4a", 0.4039, 0.3874, 0.2187], ["O", "4a", 0.4163, 0.1241, 0.729]], "relaxed_in": "r²SCAN", "starting_structure": "a calculated one from the Open Quantum Materials Database"}, "values": {"r²SCAN_gap_without_the_coupling_eV": 3.08, "r²SCAN_gap_with_the_coupling_eV": 2.96, "valence_top_at": "near k = (0, 0, 0.02)", "conduction_bottom_at": "Γ", "valence_spin_splitting_meV": 12, "valence_spin_splitting_coefficient_α_eV_Å": 0.38, "conduction_spin_splitting_meV": 0, "conduction_spin_splitting_coefficient_α_eV_Å": 0.09}, "ground_state": {"method": "r²SCAN", "program": "dft", "energy_above_hull_meV_per_atom": 31, "magnetic_order": "none"}, "notes_on_the_results": {"notes": ["Without the coupling, neither edge is a threefold level that lies clear of the other bands, so no split-off energy is given.", "Spins at the valence edge: the band's two branches lie 12 meV apart. The edge lies 0.016 Å⁻¹ from Γ, where time reversal makes them meet, and 3.2 meV higher than the band there. Near Γ they part by 2αk, with a linear coefficient α of 0.38 eV Å roughly along [0 0 1], 0.12 along [0 1 0], and next to nothing at right angles to both. The spins keep mostly to one axis, along [0 1 0]. Their component along it makes up 91% of their squared length, with each direction of k weighted by its splitting squared. Rashba's pattern makes up 78% of the spins' squared length, with the same weights.", "Spins at the conduction edge: the band's two branches lie within 1 meV of each other. Near Γ they part by 2αk, with a linear coefficient α of 0.09 eV Å along [0 1 0], under 0.05 roughly along [3 0 −1], and next to nothing at right angles to both. The spins mix Rashba's pattern with Dresselhaus's. Their component along any one axis makes up at most 82% of their squared length, with each direction of k weighted by its splitting squared. Rashba's pattern makes up 15% of the spins' squared length, with the same weights.", "The remaining notes are on the crystal's structure and ground state.", "Another structure of this formula, one from the Materials Project in space group P4mm, lies 10 meV per atom below the crystal.", "The ground state's band edges weren't searched for again with spin–orbit coupling, so its gap with that may be too wide."]}, "run_times": {"this_property": ["r²SCAN+SOC single point with band energies (40 atoms, 16 k-points, with a search for the band edges over many further k-points): 4.0 min on 16 vCPUs (AMD EPYC)."]}}